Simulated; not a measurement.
{"material": "amorphous SiO₂/largely crystalline HfO₂ with an oxide layer of 75% Ho and 25% U", "family": "dipole layers between amorphous silica and largely crystalline hafnia", "design": {"dopant": "U", "codopant": "Ho", "share": 75}, "added_cations_1e14_per_cm2": {"Ho": 5.44, "U": 1.81}, "method": "Learned potentials made this structure. NEP89 quenched the two films, and PET-MAD relaxed them, and then, with every mass set to 25 u, melted the middle of the stack at 5000 K, held it at 3200 K for 4.5 ps, cooled it to 1400 K in 9 ps and then to 100 K, and relaxed it. r²SCAN in our DFT code at 500 eV (PAW, Γ point, dipole correction) then relaxed it for up to 12 steps, towards 0.12 eV/Å. Atoms tagged 0 stayed where the potentials put them, and those tagged 2 moved as one body. The undoped stacks' and crystalline oxides' values were calculated beforehand in our DFT code, with the same PAW files. A threshold shift is the vacuum step of a blank, which is the same stack with a layer of HfO₂, less this stack's. The learned potential is poor for open 4f shells, so it melted Y in place of Ho, and only the DFT relaxation tells the two apart. There Ho is trivalent, with its 4f electrons held in the core, so their levels are left out of the gap.", "check_against_measurements": "This method missed its check: for six elements, differences between mean shifts were 0.32 V off, where 0.25 was allowed and predicting no change gives 0.44. That supports a large change's direction, and not its size. The other quantities are unchecked. No measured shift was compared for Ho. No measured shift was compared for U.", "limits": "There is no silicon channel, gate metal or fixed charge, and the layer was put at the interface by hand. The potentials have no explicit long-range electrostatics. PET-MAD's energies favour large dipoles more than r²SCAN's do, so it probably exaggerates differences between layers. The slab's free faces can set its gap. The melt's height is fixed by an assumed volume for each oxide, which the added thickness mostly repeats.", "note": "This is one small glass. Its step scatters from glass to glass by 0.6 to 1.2 V, depending on the layer, so only the mean of many is a prediction. A state's shares are as our DFT code divides it among the atoms, and another division would give other shares.", "caution": "Some of these results are doubtful; see the notes after them.", "zero_of_the_shifts": "The blank only adds HfO₂ to HfO₂, which should shift nothing, yet its vacuum step lies 0.26 ± 0.05 V from that of the stack with no layer, for an unknown cause. So the zero of these shifts is unsure by about that much, and those from the blank were mostly more negative than the measured ones. This layer's mean shift is negative from the blank and positive from the stack with no layer, so the calculation doesn't show which way it moves a threshold.", "threshold_shift_of_all_cells_V": {"mean": -0.225, "standard_error": 0.073, "cells": 126, "mean_from_the_stack_with_no_layer": 0.042}, "r2SCAN": {"vacuum_step_hafnia_less_silica_eV": -1.334, "slab_gap_eV": 1.524, "highest_filled_state_shares": {"O": 0.95, "Si": 0.04, "Hf": 0.0, "Ho": 0.01, "U": 0.0}, "lowest_empty_state_shares": {"O": 0.1, "Si": 0.0, "Hf": 0.01, "Ho": 0.0, "U": 0.89}, "threshold_shift_V": -0.005, "largest_force_left_eV_per_angstrom": 0.115, "dopants": {"Ho": {"effective_coordination_number": 5.42, "oxygen_bond_angstrom": 2.272, "share_of_its_oxygens_on_Si": 0.31, "share_of_its_oxygens_on_Hf": 0.66}, "U": {"effective_coordination_number": 4.89, "oxygen_bond_angstrom": 2.05, "share_of_its_oxygens_on_Si": 0.33, "share_of_its_oxygens_on_Hf": 0.5}}, "Si_O_Si_bridges": 42, "oxygens_on_one_Si": 12, "O_O_bonds": 0}, "structure_from_the_learned_potentials": {"cell_angstrom": [10.5, 10.5, 30.0], "elements": "O Si O O O O Si O O O Si O O O Si O O Si O Si O Si O O O Si O Si Si O Si Si O O O O Si O O O O O Si O O O O O Si Si Si Si O O O O O O O O Si O O Si Si Si O O Si O Si O Hf O O O Hf Hf Hf O O O Hf Hf O O O Hf Hf O O Hf O O O O Hf O O Hf Hf Hf O O O O O O Hf O Hf O O O O O Hf O Hf Hf O Hf O Hf O O O O O O Hf O Hf O O O O O Hf Hf O O O O O O Ho O Ho O O Ho O O Ho O O O U U O O Ho O O Ho O", "tags": "10101111011001011011101010001011110111000010000100101010010000010110110022222221112212211212111112211222112221112121212121212121221122121211121111111111111111111111111", "positions_angstrom": [[7.301, 2.833, 13.836], [9.276, 6.598, 9.075], [1.436, 9.964, 10.66], [2.996, 5.014, 5.358], [8.128, 2.882, 11.147], [9.995, 2.573, 13.841], [9.612, 5.8, 11.834], [10.333, 0.114, 12.818], [1.563, 6.036, 7.089], [8.736, 6.412, 10.605], [0.505, 1.664, 12.94], [9.256, 2.443, 7.643], [2.486, 1.594, 9.082], [8.486, 8.676, 16.323], [8.118, 1.306, 7.532], [5.986, 1.522, 11.278], [2.295, 6.801, 11.591], [5.619, 5.34, 8.629], [3.595, 0.684, 11.386], [2.687, 0.262, 10.102], [8.777, 4.834, 12.895], [3.418, 9.474, 7.612], [4.589, 1.402, 13.65], [8.483, 7.932, 8.557], [8.303, 0.32, 11.233], [4.455, 5.193, 6.061], [5.246, 6.572, 5.699], [1.819, 4.564, 6.426], [7.128, 7.795, 16.001], [4.248, 5.209, 7.719], [4.964, 0.684, 12.219], [0.994, 3.584, 10.514], [3.065, 9.702, 18.752], [0.051, 4.758, 11.075], [0.328, 7.123, 9.022], [5.999, 7.13, 12.198], [8.712, 10.262, 12.694], [2.466, 4.155, 10.899], [0.644, 3.569, 8.93], [4.739, 2.2, 7.775], [10.146, 8.079, 6.647], [4.772, 8.794, 7.036], [6.521, 8.444, 13.0], [6.522, 4.073, 8.11], [7.016, 1.912, 6.498], [3.622, 9.763, 9.215], [6.17, 6.789, 8.157], [6.379, 4.489, 12.214], [5.922, 2.996, 7.019], [5.887, 7.631, 6.784], [7.43, 1.5, 10.566], [8.675, 8.676, 7.131], [1.864, 1.644, 13.842], [8.685, 10.321, 7.18], [0.706, 2.254, 11.43], [0.257, 4.085, 6.322], [2.465, 3.141, 6.947], [8.118, 8.74, 12.683], [2.119, 8.528, 7.465], [7.323, 1.287, 8.946], [10.026, 3.853, 7.776], [3.101, 0.407, 6.879], [5.366, 3.873, 5.759], [5.44, 5.681, 11.77], [0.922, 7.451, 7.528], [7.691, 3.67, 12.507], [4.105, 5.215, 12.596], [9.201, 5.213, 8.176], [2.53, 5.327, 12.066], [5.269, 5.493, 10.18], [3.167, 1.871, 7.627], [7.318, 8.254, 6.293], [9.623, 2.456, 23.112], [8.268, 9.46, 24.573], [3.017, 5.956, 24.583], [8.267, 5.956, 24.574], [9.636, 5.955, 23.106], [6.966, 4.203, 24.212], [9.635, 9.457, 23.104], [4.731, 5.897, 21.021], [7.119, 0.545, 16.867], [0.455, 8.58, 14.608], [1.721, 7.706, 24.213], [6.972, 7.706, 24.204], [6.572, 9.525, 19.569], [8.209, 0.72, 22.622], [5.818, 2.458, 24.641], [2.818, 5.369, 17.124], [9.836, 7.623, 20.141], [2.959, 4.198, 22.632], [1.818, 4.731, 13.443], [1.713, 0.708, 24.22], [1.507, 4.113, 16.247], [4.292, 9.617, 21.031], [8.253, 7.615, 18.989], [6.266, 5.28, 18.874], [2.753, 8.245, 20.373], [0.565, 2.456, 24.642], [5.488, 4.204, 22.828], [5.289, 1.43, 17.019], [4.921, 4.185, 20.075], [4.383, 5.956, 23.11], [0.24, 4.204, 22.829], [5.828, 5.961, 24.632], [4.114, 5.021, 15.814], [9.764, 2.414, 20.97], [2.972, 7.708, 22.628], [5.487, 0.71, 22.828], [4.371, 2.458, 23.119], [9.847, 1.349, 16.497], [3.182, 0.733, 20.242], [1.693, 10.332, 16.244], [5.829, 9.455, 24.634], [2.897, 9.232, 13.616], [5.498, 7.708, 22.816], [8.543, 0.755, 19.328], [6.966, 0.709, 24.211], [9.556, 9.393, 21.027], [4.383, 9.458, 23.112], [3.133, 0.22, 14.725], [3.009, 2.459, 24.601], [10.383, 0.564, 20.162], [8.21, 4.197, 22.624], [8.628, 3.968, 20.435], [0.576, 5.96, 24.636], [1.6, 9.912, 20.755], [3.017, 9.459, 24.584], [4.28, 2.368, 21.004], [0.239, 0.71, 22.829], [2.958, 0.72, 22.633], [7.429, 4.693, 17.301], [6.453, 3.065, 16.654], [1.714, 4.203, 24.219], [8.26, 2.458, 24.592], [4.535, 10.184, 16.16], [0.25, 7.707, 22.819], [1.216, 7.23, 19.664], [8.223, 7.708, 22.619], [7.997, 9.652, 18.165], [4.038, 8.645, 17.404], [4.121, 7.436, 19.044], [0.575, 9.454, 24.635], [3.525, 4.317, 18.661], [0.024, 6.62, 16.38], [8.896, 3.903, 15.882], [1.49, 1.532, 19.225], [10.451, 5.056, 14.706], [5.654, 9.733, 12.532], [1.428, 1.964, 17.052], [4.859, 1.227, 18.894], [6.407, 8.177, 14.595], [6.574, 0.912, 20.609], [8.9, 4.26, 18.543], [6.097, 8.159, 17.248], [1.316, 8.544, 12.326], [8.122, 0.383, 14.071], [3.499, 2.075, 16.129], [10.337, 6.75, 12.872], [8.412, 1.994, 15.354], [0.414, 8.547, 16.454], [2.602, 7.444, 16.742], [9.384, 5.836, 20.96], [6.152, 7.355, 19.838], [6.802, 3.136, 20.36], [10.195, 9.36, 18.399], [3.5, 3.544, 14.387], [7.463, 6.226, 16.056]]}, "structure_after_r2SCAN": {"cell_angstrom": [10.5, 10.5, 30.0], "elements": "O Si O O O O Si O O O Si O O O Si O O Si O Si O Si O O O Si O Si Si O Si Si O O O O Si O O O O O Si O O O O O Si Si Si Si O O O O O O O O Si O O Si Si Si O O Si O Si O Hf O O O Hf Hf Hf O O O Hf Hf O O O Hf Hf O O Hf O O O O Hf O O Hf Hf Hf O O O O O O Hf O Hf O O O O O Hf O Hf Hf O Hf O Hf O O O O O O Hf O Hf O O O O O Hf Hf O O O O O O Ho O Ho O O Ho O O Ho O O O U U O O Ho O O Ho O", "tags": "10101111011001011011101010001011110111000010000100101010010000010110110022222221112212211212111112211222112221112121212121212121221122121211121111111111111111111111111", "positions_angstrom": [[7.294, 2.753, 13.582], [9.276, 6.598, 9.075], [1.414, 9.967, 10.587], [2.996, 5.014, 5.358], [7.934, 3.208, 10.945], [9.972, 2.46, 13.731], [9.656, 5.809, 11.778], [10.396, 0.063, 12.703], [1.563, 6.036, 7.089], [8.717, 6.384, 10.589], [0.521, 1.626, 12.821], [9.256, 2.443, 7.643], [2.486, 1.594, 9.082], [8.727, 8.663, 15.998], [8.118, 1.306, 7.532], [5.907, 1.708, 11.137], [2.297, 6.816, 11.413], [5.619, 5.34, 8.629], [3.553, 0.753, 11.343], [2.674, 0.268, 10.069], [8.912, 4.782, 12.839], [3.418, 9.474, 7.612], [4.595, 1.527, 13.537], [8.483, 7.932, 8.557], [8.366, 0.708, 11.266], [4.455, 5.193, 6.061], [5.246, 6.572, 5.699], [1.819, 4.564, 6.426], [7.358, 7.82, 15.621], [4.248, 5.209, 7.719], [4.957, 0.832, 12.099], [1.032, 3.599, 10.48], [3.098, 9.659, 18.367], [0.158, 4.842, 11.014], [0.328, 7.123, 9.022], [5.86, 7.346, 11.886], [8.76, 10.336, 12.546], [2.523, 4.122, 10.845], [0.644, 3.569, 8.93], [4.739, 2.2, 7.775], [10.146, 8.079, 6.647], [4.772, 8.794, 7.036], [6.556, 8.572, 12.679], [6.522, 4.073, 8.11], [7.016, 1.912, 6.498], [3.622, 9.763, 9.215], [6.17, 6.789, 8.157], [6.478, 4.874, 12.467], [5.922, 2.996, 7.019], [5.887, 7.631, 6.784], [7.382, 1.723, 10.502], [8.675, 8.676, 7.131], [1.878, 1.702, 13.702], [8.685, 10.321, 7.18], [0.67, 2.266, 11.34], [0.257, 4.085, 6.322], [2.465, 3.141, 6.947], [8.135, 8.858, 12.27], [2.119, 8.528, 7.465], [7.323, 1.287, 8.946], [10.026, 3.853, 7.776], [3.101, 0.407, 6.879], [5.366, 3.873, 5.759], [5.427, 5.804, 11.736], [0.922, 7.451, 7.528], [7.654, 3.822, 12.432], [4.089, 5.297, 12.524], [9.201, 5.213, 8.176], [2.531, 5.361, 11.943], [5.334, 5.373, 10.193], [3.167, 1.871, 7.627], [7.318, 8.254, 6.293], [9.545, 2.441, 22.698], [8.19, 9.445, 24.158], [2.939, 5.941, 24.168], [8.19, 5.94, 24.16], [9.558, 5.94, 22.691], [6.888, 4.188, 23.797], [9.558, 9.442, 22.689], [4.651, 5.904, 20.653], [7.145, 0.578, 16.576], [0.655, 8.451, 14.488], [1.643, 7.69, 23.798], [6.895, 7.691, 23.789], [6.555, 9.448, 19.218], [8.131, 0.705, 22.208], [5.74, 2.443, 24.226], [2.63, 5.518, 16.916], [9.941, 7.593, 19.77], [2.882, 4.183, 22.217], [1.779, 4.803, 13.308], [1.635, 0.693, 23.805], [1.524, 4.082, 15.951], [4.286, 9.609, 20.648], [8.314, 7.607, 18.695], [6.404, 5.322, 18.699], [2.824, 8.201, 19.968], [0.488, 2.441, 24.227], [5.41, 4.188, 22.413], [5.295, 1.475, 16.72], [4.891, 4.191, 19.728], [4.306, 5.941, 22.695], [0.162, 4.188, 22.415], [5.75, 5.946, 24.218], [3.982, 5.17, 15.655], [9.694, 2.419, 20.565], [2.894, 7.693, 22.214], [5.409, 0.695, 22.413], [4.293, 2.442, 22.704], [9.814, 1.382, 16.378], [3.159, 0.705, 19.856], [1.644, 10.41, 15.953], [5.751, 9.439, 24.219], [2.944, 9.282, 13.373], [5.42, 7.692, 22.401], [8.518, 0.675, 19.013], [6.888, 0.694, 23.797], [9.539, 9.352, 20.638], [4.305, 9.443, 22.697], [3.155, 0.261, 14.49], [2.931, 2.444, 24.186], [10.368, 0.549, 19.843], [8.132, 4.182, 22.209], [8.54, 3.965, 20.05], [0.498, 5.944, 24.222], [1.596, 9.825, 20.352], [2.939, 9.444, 24.169], [4.195, 2.383, 20.595], [0.162, 0.695, 22.414], [2.88, 0.705, 22.219], [7.453, 4.757, 17.017], [6.442, 3.141, 16.414], [1.637, 4.188, 23.804], [8.182, 2.443, 24.177], [4.581, 10.227, 15.874], [0.172, 7.692, 22.405], [1.316, 7.171, 19.165], [8.145, 7.693, 22.204], [8.004, 9.593, 17.826], [4.286, 8.655, 17.129], [4.347, 7.48, 18.751], [0.498, 9.438, 24.221], [3.477, 4.423, 18.362], [0.422, 6.532, 16.335], [8.899, 3.905, 15.634], [1.472, 1.509, 18.898], [10.473, 5.146, 14.605], [5.713, 9.914, 12.377], [1.404, 2.013, 16.776], [4.893, 1.158, 18.569], [6.6, 8.19, 14.247], [6.558, 0.859, 20.239], [8.939, 4.26, 18.185], [6.352, 8.267, 16.841], [1.34, 8.527, 12.19], [8.188, 0.296, 13.987], [3.481, 2.104, 15.959], [10.321, 6.812, 12.803], [8.399, 1.982, 15.18], [0.618, 8.572, 16.313], [2.772, 7.604, 16.447], [9.366, 5.836, 20.56], [6.277, 7.339, 19.766], [6.754, 3.054, 19.948], [10.274, 9.345, 18.11], [3.399, 3.646, 14.312], [7.672, 6.248, 15.711]]}, "notes_on_the_results": {"known_limit": "Where our DFT code holds a lanthanide's 4f shell in the core, it uses pslibrary's PAW files with an added f projector. That projector was set by agreement with VASP, so a repeat in VASP isn't wholly independent. "}, "run_times": ["melt and quench of 2 cells with the learned potential PET-MAD, 64 runs (167 atoms): 2,405 to 5,706 s each on 4 vCPUs (AMD EPYC, Intel Xeon).", "r²SCAN relaxation in our DFT code, 128 runs (167 atoms): 357 to 2,439 s each on 16 vCPUs (AMD EPYC, Intel Xeon).", "HSE06 single point in our DFT code, 4 runs (167 atoms): 671 to 1,507 s each on 16 vCPUs (AMD EPYC, Intel Xeon)."]}